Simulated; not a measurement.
{"formula": "K2In2Se3", "space_group": "C2/m", "property": "relaxed structure and formation energy", "method": {"name": "r²SCAN+rVV10", "program": "dft"}, "notes": ["A learned potential took the relaxation's first steps, and DFT finished it. No distortion of lower symmetry was looked for, except any that an order of spins or orbitals brings, so the crystal may be unstable against one.", "The hull is built from a list of measured and predicted phases of these elements, in the same method. Most of those were relaxed by a learned potential and then loosely by DFT, which in a few left the potential's cell as it was.", "A label such as K1 counts that element's sites, in the structure's order.", "The formation energy is relative to bcc K, fcc In and trigonal Se.", "Our list of phases has no other structure of this formula, so none was compared.", "The gap in r²SCAN+rVV10 is typically 20 to 30% too narrow, by our tests."], "structure": {"cell": {"a": 7.339, "b": 12.678, "c": 9.616, "beta": 104.54}, "sites": [["K", "2a", 0, 0, 0], ["K", "2d", 0, 0.5, 0.5], ["K", "4g", 0, 0.3402, 0], ["In", "8j", 0.0486, 0.168, 0.6483], ["Se", "4i", 0.2475, 0, 0.7594], ["Se", "8j", 0.2412, 0.1697, 0.2341]], "relaxed_in": "r²SCAN+rVV10", "before_relaxation": {"source": "a guess, made by putting other elements into another crystal's structure, and relaxing or resizing it with learned potentials", "space_group": "C2/m", "cell": {"a": 7.392, "b": 12.778, "c": 9.669, "beta": 104.56}, "sites": [["K", "2a", 0, 0, 0], ["K", "2d", 0, 0.5, 0.5], ["K", "4g", 0, 0.3402, 0], ["In", "8j", 0.0492, 0.1681, 0.6481], ["Se", "4i", 0.2463, 0, 0.7607], ["Se", "8j", 0.2396, 0.1707, 0.2337]]}}, "values": {"formation_energy_eV_per_atom": -1.088, "energy_above_hull_meV_per_atom": 0, "cohesive_energy_eV_per_atom": 3.27, "band_gap_eV": 1.48, "gap_is_direct": true, "least_direct_gap_eV": 1.48, "density_g_per_cm3": 4.18, "volume_Å3_per_atom": 30.93, "magnetic_order": "none", "dimensions_of_bonding": 3, "is_polar": false, "nearest_neighbours_Å": {"In–Se": 2.65, "K–Se": 3.28}, "neighbours": {"K1": "6 Se (2 at 3.28 and 4 at 3.29 Å) [KSe₆ octahedron, angles 79 to 101°]", "K2": "6 Se (2 at 3.46 and 4 at 3.51 Å) [KSe₆ octahedron, angles 76 to 104°]", "K3": "6 Se (2 at 3.28, 2 at 3.29 and 2 at 3.30 Å) [KSe₆ octahedron, angles 79 to 104°]", "In": "3 Se at 2.65 Å and 1 In at 2.76 Å [InSe₃, with angles of 104 and 105°]", "Se1": "2 In at 2.65 Å (107° apart) and 4 K (3 at 3.28 and 1 at 3.46 Å)", "Se2": "2 In at 2.65 Å (106° apart) and 4 K (2 at 3.29, 1 at 3.30 and 1 at 3.51 Å)"}, "lowest_mixture_of_other_formulas": [{"formula": "KInSe2", "space_group": "I4/mcm", "share_of_atoms": 0.571, "formation_energy_eV_per_atom": -1.109, "structure_is_by_analogy": true}, {"formula": "KInSe", "space_group": "Cmcm", "share_of_atoms": 0.429, "formation_energy_eV_per_atom": -0.976, "structure_is_by_analogy": true}], "energy_above_that_mixture_meV_per_atom": -36}, "notes_on_the_results": {"notes": ["Through its 3 Se, In shares corners with 3 In (In–Se–In 106 to 107°). That count leaves out K.", "The KInSe₂ in the mixture lies 14 meV per atom below a measured form, which is in space group C2/c (COD 1526917).", "The relaxed crystal is itself among the listed phases, one built by analogy with a form of Na₂Ga₂Se₃.", "No moments survive from a start with parallel spins.", "The band gap is direct, at the zone-boundary point k = (0, 0, 0.5). Here k is in the reciprocal axes of the conventional cell."], "on_the_method": {"known_error": "On compounds with a large volume per atom in our tests, it missed measured formation enthalpies by 0.06 eV per atom and volumes by 1.7% on average. Its competing phases and elements may have used any of our builds. Put on one zero, their energies agreed within 0.13 meV per atom in nine of ten, but about one magnetic run in fifty ended in another state."}}, "run_times": {"relaxation_and_ground_state": ["The learned potential PET-MAD, first guess at the structure, which DFT may not use (14 atoms): 10 s on 4 vCPUs (AMD EPYC).", "r²SCAN+rVV10 single point (14 atoms, 3×3×3 k-mesh, spin-polarised): 30 s on 4 vCPUs (Intel Xeon).", "r²SCAN+rVV10 single point (14 atoms, 100 k-points): 7 s on 16 vCPUs (Intel Xeon).", "r²SCAN+rVV10 relaxation (14 atoms, 3×3×3 k-mesh, 5 steps): 10 s on 16 vCPUs (Intel Xeon).", "r²SCAN+rVV10 single point with band energies, 2 runs (14 atoms, 24 k-points): 10 s (bands at 31 k-points) and 15 s (bands at 76 k-points) on 16 vCPUs (Intel Xeon).", "Together these used 14 vCPU-minutes."]}}